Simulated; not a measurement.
{"formula": "ZrTeO5", "space_group": "C2/c", "property": "large polarons", "method": {"name": "r²SCAN, by Fröhlich's model and Feynman's solution of it, from the band masses, the Born charges and the vibrations at Γ", "program": "dft", "known_error": "In our tests on six simple semiconductors and halides, the electrons' coupling lay within 20% of the value that follows from measurements in five (listed by Devreese, arXiv:cond-mat/0004497) and was half of it in CuCl (whose measured phonon we took from memory), and holes, edges of d or f bands and compounds of Pb, Bi or Po weren't tested."}, "notes": ["Spin–orbit coupling is left out. Where an edge is made of the levels of Te, other than s levels, it can change that carrier's mass severalfold, and the other values change with the mass.", "Masses are in electron masses, at the polar phonons' energy from each band edge, and α is the Fröhlich coupling. The model leaves out short-range forces, which can trap a carrier whatever its α.", "Here k is in the reciprocal vectors of the cell that is given.", "The remaining notes are on the crystal's structure and ground state.", "The gap in r²SCAN is typically 20 to 30% too narrow, by our tests."], "caution": "Some of these results are doubtful; see the notes after them.", "structure": {"cell": {"a": 8.547, "b": 6.223, "c": 7.372, "beta": 115.44}, "sites": [["Zr", "4e", 0, 0.4632, 0.25], ["Te", "4a", 0, 0, 0], ["O", "4e", 0, 0.1014, 0.25], ["O", "8f", 0.012, 0.3028, 0.9667], ["O", "8f", 0.2407, 0.0226, 0.6251]], "relaxed_in": "r²SCAN", "starting_structure": "a guess, made by putting other elements into another crystal's structure, and relaxing or resizing it with learned potentials"}, "values": {"electron_frohlich_coupling": 1.82, "electron_polaron_binding_meV": 141, "electron_polaron_mass_m_e": 0.76, "hole_frohlich_coupling": 3.52, "hole_polaron_binding_meV": 281, "hole_polaron_mass_m_e": 4.7, "mean_longitudinal_polar_phonon_meV": 76}, "ground_state": {"method": "r²SCAN", "program": "dft", "energy_above_hull_meV_per_atom": 0, "magnetic_order": "none"}, "notes_on_the_results": {"notes": ["ε∞ is 4.26 and ε₀ is 16.6, and 1/ε∞ − 1/ε₀, as a mean over directions, is 0.174. The longitudinal polar modes that screen most lie between 45 and 116 meV.", "Electrons, at the zone-boundary point k = (1, 0, 0): the conductivity mass is 0.52, and α uses ⟨√m⟩² = 0.57. Summed over the polar modes, α is 1.82, and with a mean phonon of 76 meV the length √(ħ/2mω) is 9.4 Å. The polaron is bound by 141 meV, and its mass is 0.76. By direction and band, the masses run from about 0.32 to 1.1 or more, so one mass stands for them only roughly.", "Holes, at Γ: the conductivity mass is 2.0, and α uses ⟨√m⟩² = 2.1. Summed over the polar modes, α is 3.52, and with a mean phonon of 76 meV the length √(ħ/2mω) is 4.9 Å. The polaron is bound by 281 meV, and its mass is 4.7. So heavy a carrier, with so short a length, may really be a small polaron, which this model doesn't describe."]}, "run_times": {"this_property": ["r²SCAN DFPT Γ-point phonons, permittivity and Born charges with their ground state (14 atoms, 98 k-points, further k-points of its own for the field's response): 42 s on 16 vCPUs (AMD EPYC).", "r²SCAN single point with band energies, 2 runs (14 atoms, 63 k-points, bands at 105 k-points): 9 s each on 16 vCPUs (AMD EPYC).", "Together these used 16 vCPU-minutes."]}}